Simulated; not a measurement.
{"formula": "FeNiGe", "space_group": "P6_3/mmc", "property": "plasma frequency and Fermi velocity", "method": {"name": "r²SCAN", "program": "The DFT code and BoltzTraP2 26.3.1", "known_error": "In our tests on 28 metals, its plasma frequencies missed the measured ones by 13% in the median and were mostly too high, most of all in the magnets Fe and FeSn, at 1.7 and 2.6 times the measured."}, "notes": ["BoltzTraP2 interpolated the bands from 315 irreducible k-points. The sums over the Fermi surface are at 300 K, without spin–orbit coupling, averaged over magnetic domains. The plasma frequency is Drude's, unscreened. All electrons are taken to have one mean free path λ, which isn't calculated. Correlations that make electrons heavier are left out.", "These are the figures of the magnetic order that is given, and can change much with that order.", "The remaining notes are on the crystal's structure and ground state.", "r²SCAN puts the magnetic metals Cr, Fe and Co too low in energy beside many of their compounds, so one that has been made can seem unstable, most of all where that element is among its competing phases.", "r²SCAN can give a metal moments that are too large, or that the real one lacks, and can choose the wrong order."], "caution": "The crystal's structure or ground state is in some doubt; see the notes after the results.", "values": {"plasma_frequency_eV": 2.48, "rms_fermi_velocity_1e5_m_per_s": 2.49, "resistivity_times_mean_free_path_1e-16_ohm_m2": 21.6, "lowest_plasma_frequency_eV": 2.15, "highest_plasma_frequency_eV": 3.04, "resistivity_times_mean_free_path_along_best_axis_1e-16_ohm_m2": 15.6, "resistivity_times_mean_free_path_along_worst_axis_1e-16_ohm_m2": 26.7}, "structure": {"cell": {"a": 4.069, "c": 5.074}, "sites": [["Fe", "2a", 0, 0, 0], ["Ni", "2c", "1/3", "2/3", 0.25], ["Ge", "2d", "1/3", "2/3", 0.75]], "relaxed_in": "r²SCAN", "starting_structure": "a calculated one from the Open Quantum Materials Database"}, "ground_state": {"method": "r²SCAN", "program": "dft", "energy_above_hull_meV_per_atom": 52, "magnetic_order": "antiferromagnetic"}, "notes_on_the_results": {"notes": ["The plasma frequency is 2.15 eV in the ab plane and 3.04 along c, with a root mean square of 2.48. On their own k-mesh, these sums have 0.46 states per eV and atom at the Fermi level.", "The resistivity times λ is 26.7 × 10⁻¹⁶ Ω m² in the ab plane and 15.6 along c, with a harmonic mean of 21.6.", "The remaining notes are on the crystal's structure and ground state.", "In its magnetic order, a distortion strains the crystal by up to 2.1% and shifts atoms by up to 0.03 Å, which is averaged out in the structure that is given."]}, "run_times": {"this_property": ["r²SCAN single point with band energies, 8 runs (24 atoms, 360 k-points, spin-polarised): from 45 s (bands at 158 k-points) to 2.0 min (bands at 160 k-points) on 16 vCPUs, summing to 12 min.", "BoltzTraP2, band interpolation and Boltzmann transport, 3 runs (24 atoms, 24 bands): from 4 s (54 irreducible k-points) to 5 s (315 irreducible k-points) on 4 vCPUs (Intel Xeon), summing to 14 s.", "Together these used 3.2 vCPU-hours."]}}